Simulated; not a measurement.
{"series": "Ions by the loss of X from BFX, in the gas", "what_changes": "the ligand X", "about": "These values are gathered from the members' own records, and the series may have further members that aren't given here. A pair of members is compared in the methods that have both. The methods disagree on it if two put it in opposite orders, each by more than any stated margin, and it's otherwise too close to tell if one is within that margin. Signs are counted likewise. A percentage is null where the mean size is within the margin. Agreement between methods doesn't show that they're right.", "quantities": [{"quantity": "the threshold at 0 K of dissociative attachment, with the electron on what is lost, in eV", "methods_and_checks": ["A threshold is the least energy that an electron has to bring for the parts at rest, with no barrier or resonance calculated, and a negative one means that the step gives out energy. Single points in PySCF, in a triple-zeta basis with diffuse functions (quadruple zeta for CCSD(T)), on ωB97X-D3(BJ) structures, with a shared spin–orbit shift and, unless the value is vertical, zero-point energy. A member may never have been made. Each ion has the lowest form that any start reached. Other isomers weren't searched for, and may lie lower. Thresholds of attachment aren't checked against measurements."], "members": [{"member": "e⁻ + BHF → BF + H⁻ (X = H)", "ωB97M-V": 1.18, "PBE0-D3(BJ)": 1.65, "r²SCAN-D4": 1.69, "B2GP-PLYP-D3(BJ)": 1.61, "CCSD(T)": 1.23}, {"member": "e⁻ + BMeF → BF + CH3⁻ (X = Me)", "ωB97M-V": 2.0, "PBE0-D3(BJ)": 2.47, "r²SCAN-D4": 2.49, "B2GP-PLYP-D3(BJ)": 2.21, "CCSD(T)": 1.93}, {"member": "e⁻ + BFCl → BF + Cl⁻ (X = Cl)", "ωB97M-V": -0.83, "PBE0-D3(BJ)": -0.36, "r²SCAN-D4": -0.27, "B2GP-PLYP-D3(BJ)": -0.62, "CCSD(T)": -0.82}, {"member": "e⁻ + BFBr → BF + Br⁻ (X = Br)", "ωB97M-V": -1.33, "PBE0-D3(BJ)": -0.86, "r²SCAN-D4": -0.76, "B2GP-PLYP-D3(BJ)": -1.11, "CCSD(T)": -1.34}, {"member": "e⁻ + BFI → BF + I⁻ (X = I)", "ωB97M-V": -1.84, "PBE0-D3(BJ)": -1.35, "r²SCAN-D4": -1.26, "B2GP-PLYP-D3(BJ)": -1.59, "CCSD(T)": -1.84}, {"member": "e⁻ + BF(NH2) → BF + NH2⁻ (X = NH2, amido)", "ωB97M-V": 2.6, "PBE0-D3(BJ)": 3.08, "r²SCAN-D4": 3.11, "B2GP-PLYP-D3(BJ)": 2.79, "CCSD(T)": 2.49}, {"member": "e⁻ + BF(OH) → BF + OH⁻ (X = OH, hydroxo)", "ωB97M-V": 2.2, "PBE0-D3(BJ)": 2.66, "r²SCAN-D4": 2.73, "B2GP-PLYP-D3(BJ)": 2.36, "CCSD(T)": 2.13}], "agreement": {"margin": 0.05, "all methods": {"on_each_member's_sign": {"agree": 7, "disagree": 0}, "on_each_pair's_order": {"agree": 21, "disagree": 0}}, "PBE0-D3(BJ) against ωB97M-V": {"on_each_member's_sign": {"agree": 7, "disagree": 0}, "on_each_pair's_order": {"agree": 21, "disagree": 0}, "mean_difference": 0.473, "mean_absolute_difference_as_percent_of_the_mean_size": 27.6, "mean_absolute_difference_in_changes_between_members_as_percent_of_their_mean_size": 0.5}, "r²SCAN-D4 against ωB97M-V": {"on_each_member's_sign": {"agree": 7, "disagree": 0}, "on_each_pair's_order": {"agree": 21, "disagree": 0}, "mean_difference": 0.536, "mean_absolute_difference_as_percent_of_the_mean_size": 31.3, "mean_absolute_difference_in_changes_between_members_as_percent_of_their_mean_size": 1.9}, "B2GP-PLYP-D3(BJ) against ωB97M-V": {"on_each_member's_sign": {"agree": 7, "disagree": 0}, "on_each_pair's_order": {"agree": 21, "disagree": 0}, "mean_difference": 0.239, "mean_absolute_difference_as_percent_of_the_mean_size": 13.9, "mean_absolute_difference_in_changes_between_members_as_percent_of_their_mean_size": 4.0}, "CCSD(T) against ωB97M-V": {"on_each_member's_sign": {"agree": 7, "disagree": 0}, "on_each_pair's_order": {"agree": 21, "disagree": 0}, "mean_difference": -0.0286, "mean_absolute_difference_as_percent_of_the_mean_size": 2.7, "mean_absolute_difference_in_changes_between_members_as_percent_of_their_mean_size": 3.1}}}, {"quantity": "the threshold at 0 K of dissociative ionisation, in eV", "methods_and_checks": ["A threshold is the least energy that an electron has to bring for the parts at rest, with no barrier or resonance calculated, and a negative one means that the step gives out energy. Single points in PySCF, in a triple-zeta basis with diffuse functions (quadruple zeta for CCSD(T)), on ωB97X-D3(BJ) structures, with a shared spin–orbit shift and, unless the value is vertical, zero-point energy. A member may never have been made. Each ion has the lowest form that any start reached. Other isomers weren't searched for, and may lie lower. The check that follows covers only the members that are marked as within it. On 16 measured thresholds of dissociative ionisation (of halomethanes, three hydrides and three carbonyls), ωB97M-V is off by a mean of 0.25 eV (2.1%), which passes the limit of 3% that was set beforehand, as do its trends."], "members": [{"member": "e⁻ + BHF → BF⁺ + H + 2 e⁻ (X = H)", "ωB97M-V": 13.03, "PBE0-D3(BJ)": 13.08, "r²SCAN-D4": 13.06, "B2GP-PLYP-D3(BJ)": 13.0, "CCSD(T)": 13.06}, {"member": "e⁻ + BMeF → BF⁺ + CH3 + 2 e⁻ (X = Me)", "ωB97M-V": 13.13, "PBE0-D3(BJ)": 13.24, "r²SCAN-D4": 13.05, "B2GP-PLYP-D3(BJ)": 13.05, "CCSD(T)": 13.09}, {"member": "e⁻ + BFCl → BF⁺ + Cl + 2 e⁻ (X = Cl)", "ωB97M-V": 13.84, "PBE0-D3(BJ)": 14.0, "r²SCAN-D4": 13.99, "B2GP-PLYP-D3(BJ)": 13.77, "CCSD(T)": 13.81}, {"member": "e⁻ + BFBr → BF⁺ + Br + 2 e⁻ (X = Br)", "ωB97M-V": 12.99, "PBE0-D3(BJ)": 13.25, "r²SCAN-D4": 13.25, "B2GP-PLYP-D3(BJ)": 13.0, "CCSD(T)": 13.03}, {"member": "e⁻ + BFI → BF⁺ + I + 2 e⁻ (X = I)", "ωB97M-V": 12.17, "PBE0-D3(BJ)": 12.46, "r²SCAN-D4": 12.43, "B2GP-PLYP-D3(BJ)": 12.21, "CCSD(T)": 12.22}, {"member": "e⁻ + BF(NH2) → BF⁺ + NH2 + 2 e⁻ (X = NH2, amido)", "ωB97M-V": 14.35, "PBE0-D3(BJ)": 14.47, "r²SCAN-D4": 14.33, "B2GP-PLYP-D3(BJ)": 14.31, "CCSD(T)": 14.33}, {"member": "e⁻ + BF(OH) → BF⁺ + OH + 2 e⁻ (X = OH, hydroxo)", "ωB97M-V": 14.99, "PBE0-D3(BJ)": 15.09, "r²SCAN-D4": 15.04, "B2GP-PLYP-D3(BJ)": 14.98, "CCSD(T)": 15.02}], "agreement": {"margin": 0.05, "all methods": {"on_each_member's_sign": {"agree": 7, "disagree": 0}, "on_each_pair's_order": {"agree": 18, "disagree": 1, "too_close_to_tell": 2}}, "PBE0-D3(BJ) against ωB97M-V": {"on_each_member's_sign": {"agree": 7, "disagree": 0}, "on_each_pair's_order": {"agree": 19, "disagree": 0, "too_close_to_tell": 2}, "mean_difference": 0.156, "mean_absolute_difference_as_percent_of_the_mean_size": 1.2, "mean_absolute_difference_in_changes_between_members_as_percent_of_their_mean_size": 9.1}, "r²SCAN-D4 against ωB97M-V": {"on_each_member's_sign": {"agree": 7, "disagree": 0}, "on_each_pair's_order": {"agree": 18, "disagree": 1, "too_close_to_tell": 2}, "mean_difference": 0.0929, "mean_absolute_difference_as_percent_of_the_mean_size": 0.9, "mean_absolute_difference_in_changes_between_members_as_percent_of_their_mean_size": 14.2}, "B2GP-PLYP-D3(BJ) against ωB97M-V": {"on_each_member's_sign": {"agree": 7, "disagree": 0}, "on_each_pair's_order": {"agree": 18, "disagree": 0, "too_close_to_tell": 3}, "mean_difference": -0.0257, "mean_absolute_difference_as_percent_of_the_mean_size": 0.3, "mean_absolute_difference_in_changes_between_members_as_percent_of_their_mean_size": 4.6}, "CCSD(T) against ωB97M-V": {"on_each_member's_sign": {"agree": 7, "disagree": 0}, "on_each_pair's_order": {"agree": 19, "disagree": 0, "too_close_to_tell": 2}, "mean_difference": 0.00857, "mean_absolute_difference_as_percent_of_the_mean_size": 0.3, "mean_absolute_difference_in_changes_between_members_as_percent_of_their_mean_size": 3.8}}}]}